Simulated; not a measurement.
{"series": "GaN with 2 Zn on cation sites and 1 X on cation sites, in a cell of 48 formula units, stress-free", "what_changes": "the element X", "about": "These values are gathered from the members' own records, and the series may have further members that aren't given here. A pair of members is compared in the methods that have both. The methods disagree on it if two put it in opposite orders, each by more than any stated margin, and it's otherwise too close to tell if one is within that margin. Signs are counted likewise. A percentage is null where the mean size is within the margin. Agreement between methods doesn't show that they're right.", "quantities": [{"quantity": "the rock salt phase's energy over the wurtzite phase's, in meV per formula unit", "methods_and_checks": ["DFT, from structures that the learned potential PET-MAD proposed. Each semilocal functional has its own relaxations, and any other method is a single point on those of r²SCAN+rVV10. Rock salt's cations are always quasi-random. The nearest checks against measurements follow, for r²SCAN+rVV10. The dopant's share past which rock salt is lower than wurtzite, against where it first appears in films: 33% off on 4 values (mark 25%). This missed our marks. It's 49% against 35 to 40% in AlScN, 37% against 58% in ZnMgO, and 19% against 30% in AlCrN."], "members": [{"member": "Nb", "r²SCAN+rVV10": 832.6, "r²SCAN": 888.1, "PBEsol": 802.4, "LDA": 820.1, "HSE06": 895.0}, {"member": "Ta", "r²SCAN+rVV10": 830.4, "r²SCAN": 886.1, "PBEsol": 801.2, "LDA": 819.5, "HSE06": 891.9}], "agreement": {"margin": 2.0, "all methods": {"on_each_member's_sign": {"agree": 2, "disagree": 0}, "on_each_pair's_order": {"agree": 0, "disagree": 0, "too_close_to_tell": 1}}, "r²SCAN against r²SCAN+rVV10": {"on_each_member's_sign": {"agree": 2, "disagree": 0}, "on_each_pair's_order": {"agree": 0, "disagree": 0, "too_close_to_tell": 1}, "mean_difference": 55.6, "mean_absolute_difference_as_percent_of_the_mean_size": 6.7, "mean_absolute_difference_in_changes_between_members_as_percent_of_their_mean_size": 9.1}, "PBEsol against r²SCAN+rVV10": {"on_each_member's_sign": {"agree": 2, "disagree": 0}, "on_each_pair's_order": {"agree": 0, "disagree": 0, "too_close_to_tell": 1}, "mean_difference": -29.7, "mean_absolute_difference_as_percent_of_the_mean_size": 3.6, "mean_absolute_difference_in_changes_between_members_as_percent_of_their_mean_size": 45.5}, "LDA against r²SCAN+rVV10": {"on_each_member's_sign": {"agree": 2, "disagree": 0}, "on_each_pair's_order": {"agree": 0, "disagree": 0, "too_close_to_tell": 1}, "mean_difference": -11.7, "mean_absolute_difference_as_percent_of_the_mean_size": 1.4, "mean_absolute_difference_in_changes_between_members_as_percent_of_their_mean_size": 72.7}, "HSE06 against r²SCAN+rVV10": {"on_each_member's_sign": {"agree": 2, "disagree": 0}, "on_each_pair's_order": {"agree": 1, "disagree": 0}, "mean_difference": 61.9, "mean_absolute_difference_as_percent_of_the_mean_size": 7.5, "mean_absolute_difference_in_changes_between_members_as_percent_of_their_mean_size": 40.9}}}, {"quantity": "the wurtzite phase's gap, in eV", "methods_and_checks": ["DFT, from structures that the learned potential PET-MAD proposed. Each semilocal functional has its own relaxations, and any other method is a single point on those of r²SCAN+rVV10. The gap counts a defect's level. The nearest checks against measurements follow. The HSE06 gap, against AlScN, AlBN, AlYN and ZnMgO films: 12% off on 13 values (mark 10%); the changes are 39% off; 7 of 8 go the right way. This missed our marks."], "members": [{"member": "Nb", "r²SCAN+rVV10": 2.14, "r²SCAN": 2.14, "PBEsol": 1.68, "LDA": 1.9, "HSE06": 3.05}, {"member": "Ta", "r²SCAN+rVV10": 2.12, "r²SCAN": 2.12, "PBEsol": 1.66, "LDA": 1.88, "HSE06": 3.04}], "agreement": {"margin": 0.03, "all methods": {"on_each_member's_sign": {"agree": 2, "disagree": 0}, "on_each_pair's_order": {"agree": 0, "disagree": 0, "too_close_to_tell": 1}}, "r²SCAN against r²SCAN+rVV10": {"on_each_member's_sign": {"agree": 2, "disagree": 0}, "on_each_pair's_order": {"agree": 0, "disagree": 0, "too_close_to_tell": 1}, "mean_difference": 0.0, "mean_absolute_difference_as_percent_of_the_mean_size": 0.0, "mean_absolute_difference_in_changes_between_members_as_percent_of_their_mean_size": null}, "PBEsol against r²SCAN+rVV10": {"on_each_member's_sign": {"agree": 2, "disagree": 0}, "on_each_pair's_order": {"agree": 0, "disagree": 0, "too_close_to_tell": 1}, "mean_difference": -0.46, "mean_absolute_difference_as_percent_of_the_mean_size": 21.6, "mean_absolute_difference_in_changes_between_members_as_percent_of_their_mean_size": null}, "LDA against r²SCAN+rVV10": {"on_each_member's_sign": {"agree": 2, "disagree": 0}, "on_each_pair's_order": {"agree": 0, "disagree": 0, "too_close_to_tell": 1}, "mean_difference": -0.24, "mean_absolute_difference_as_percent_of_the_mean_size": 11.3, "mean_absolute_difference_in_changes_between_members_as_percent_of_their_mean_size": null}, "HSE06 against r²SCAN+rVV10": {"on_each_member's_sign": {"agree": 2, "disagree": 0}, "on_each_pair's_order": {"agree": 0, "disagree": 0, "too_close_to_tell": 1}, "mean_difference": 0.915, "mean_absolute_difference_as_percent_of_the_mean_size": 43.0, "mean_absolute_difference_in_changes_between_members_as_percent_of_their_mean_size": null}}}, {"quantity": "the barrier to uniform reversal by the layered hexagonal structure, in meV per formula unit", "methods_and_checks": ["DFT, from structures that the learned potential PET-MAD proposed. Each semilocal functional has its own relaxations, and any other method is a single point on those of r²SCAN+rVV10. A barrier is its top over the starting state, so it leaves out the larger climb from any lower structure on the way. Barriers have no measured values. The nearest checks against measurements follow, for r²SCAN+rVV10. The steepest slope of a uniform reversal's energy against its polarisation, in stress-free cells, against alloy films' coercive fields: 4.0 times as large on 9 values (mark 50%). This missed our marks. In clamped AlScN it's 6 times. Films switch by nuclei and moving walls. That slope's relative changes, against those of coercive fields: the changes are 39% off; 12 of 14 go the right way. This met our marks."], "members": [{"member": "Nb", "r²SCAN+rVV10": 442.1, "r²SCAN": 447.6, "PBEsol": 420.4, "LDA": 437.2, "HSE06": 442.2}, {"member": "Ta", "r²SCAN+rVV10": 443.6, "r²SCAN": 449.3, "PBEsol": 422.2, "LDA": 439.1, "HSE06": 443.7}], "agreement": {"margin": 2.0, "all methods": {"on_each_member's_sign": {"agree": 2, "disagree": 0}, "on_each_pair's_order": {"agree": 0, "disagree": 0, "too_close_to_tell": 1}}, "r²SCAN against r²SCAN+rVV10": {"on_each_member's_sign": {"agree": 2, "disagree": 0}, "on_each_pair's_order": {"agree": 0, "disagree": 0, "too_close_to_tell": 1}, "mean_difference": 5.6, "mean_absolute_difference_as_percent_of_the_mean_size": 1.3, "mean_absolute_difference_in_changes_between_members_as_percent_of_their_mean_size": null}, "PBEsol against r²SCAN+rVV10": {"on_each_member's_sign": {"agree": 2, "disagree": 0}, "on_each_pair's_order": {"agree": 0, "disagree": 0, "too_close_to_tell": 1}, "mean_difference": -21.6, "mean_absolute_difference_as_percent_of_the_mean_size": 4.9, "mean_absolute_difference_in_changes_between_members_as_percent_of_their_mean_size": null}, "LDA against r²SCAN+rVV10": {"on_each_member's_sign": {"agree": 2, "disagree": 0}, "on_each_pair's_order": {"agree": 0, "disagree": 0, "too_close_to_tell": 1}, "mean_difference": -4.7, "mean_absolute_difference_as_percent_of_the_mean_size": 1.1, "mean_absolute_difference_in_changes_between_members_as_percent_of_their_mean_size": null}, "HSE06 against r²SCAN+rVV10": {"on_each_member's_sign": {"agree": 2, "disagree": 0}, "on_each_pair's_order": {"agree": 0, "disagree": 0, "too_close_to_tell": 1}, "mean_difference": 0.1, "mean_absolute_difference_as_percent_of_the_mean_size": 0.0, "mean_absolute_difference_in_changes_between_members_as_percent_of_their_mean_size": null}}}, {"quantity": "the barrier on the lowest free path found, in meV per formula unit", "methods_and_checks": ["DFT, from structures that the learned potential PET-MAD proposed. Each semilocal functional has its own relaxations, and any other method is a single point on those of r²SCAN+rVV10. A barrier is its top over the starting state, so it leaves out the larger climb from any lower structure on the way. On a free path the rows of atoms needn't reverse in step, so its barrier depends on the cell's size. The main method is r²SCAN+rVV10. The other methods have only the saddle that is highest in the main one. Barriers have no measured values. The nearest checks against measurements follow, for r²SCAN+rVV10. The steepest slope of a uniform reversal's energy against its polarisation, in stress-free cells, against alloy films' coercive fields: 4.0 times as large on 9 values (mark 50%). This missed our marks. In clamped AlScN it's 6 times. Films switch by nuclei and moving walls. That slope's relative changes, against those of coercive fields: the changes are 39% off; 12 of 14 go the right way. This met our marks."], "members": [{"member": "Nb", "r²SCAN+rVV10": 116.6, "r²SCAN": 110.3, "PBEsol": 109.2, "LDA": 117.1, "HSE06": 106.6}, {"member": "Ta", "r²SCAN+rVV10": 116.5, "r²SCAN": 110.2, "PBEsol": 109.1, "LDA": 117.0, "HSE06": 106.5}], "agreement": {"margin": 2.0, "all methods": {"on_each_member's_sign": {"agree": 2, "disagree": 0}, "on_each_pair's_order": {"agree": 0, "disagree": 0, "too_close_to_tell": 1}}, "r²SCAN against r²SCAN+rVV10": {"on_each_member's_sign": {"agree": 2, "disagree": 0}, "on_each_pair's_order": {"agree": 0, "disagree": 0, "too_close_to_tell": 1}, "mean_difference": -6.3, "mean_absolute_difference_as_percent_of_the_mean_size": 5.4, "mean_absolute_difference_in_changes_between_members_as_percent_of_their_mean_size": null}, "PBEsol against r²SCAN+rVV10": {"on_each_member's_sign": {"agree": 2, "disagree": 0}, "on_each_pair's_order": {"agree": 0, "disagree": 0, "too_close_to_tell": 1}, "mean_difference": -7.4, "mean_absolute_difference_as_percent_of_the_mean_size": 6.3, "mean_absolute_difference_in_changes_between_members_as_percent_of_their_mean_size": null}, "LDA against r²SCAN+rVV10": {"on_each_member's_sign": {"agree": 2, "disagree": 0}, "on_each_pair's_order": {"agree": 0, "disagree": 0, "too_close_to_tell": 1}, "mean_difference": 0.5, "mean_absolute_difference_as_percent_of_the_mean_size": 0.4, "mean_absolute_difference_in_changes_between_members_as_percent_of_their_mean_size": null}, "HSE06 against r²SCAN+rVV10": {"on_each_member's_sign": {"agree": 2, "disagree": 0}, "on_each_pair's_order": {"agree": 0, "disagree": 0, "too_close_to_tell": 1}, "mean_difference": -10.0, "mean_absolute_difference_as_percent_of_the_mean_size": 8.6, "mean_absolute_difference_in_changes_between_members_as_percent_of_their_mean_size": null}}}, {"quantity": "the polarisation that reverses by the layered hexagonal structure, in μC/cm²", "methods_and_checks": ["DFT, from structures that the learned potential PET-MAD proposed. Each semilocal functional has its own relaxations, and any other method is a single point on those of r²SCAN+rVV10. The nearest checks against measurements follow, for r²SCAN+rVV10. The polarisation, against the remanent one of AlScN, AlBN, AlYN, AlGdN, GaScN and ZnMgO films: 7% off on 15 values (mark 10%); the changes are 37% off; 6 of 6 go the right way. This met our marks."], "members": [{"member": "Nb", "r²SCAN+rVV10": 133.1, "r²SCAN": 132.4, "PBEsol": 132.7, "LDA": 135.5}, {"member": "Ta", "r²SCAN+rVV10": 133.1, "r²SCAN": 132.4, "PBEsol": 132.7, "LDA": 135.5}], "agreement": {"margin": 0.3, "all methods": {"on_each_member's_sign": {"agree": 2, "disagree": 0}, "on_each_pair's_order": {"agree": 0, "disagree": 0, "too_close_to_tell": 1}}, "r²SCAN against r²SCAN+rVV10": {"on_each_member's_sign": {"agree": 2, "disagree": 0}, "on_each_pair's_order": {"agree": 0, "disagree": 0, "too_close_to_tell": 1}, "mean_difference": -0.7, "mean_absolute_difference_as_percent_of_the_mean_size": 0.5, "mean_absolute_difference_in_changes_between_members_as_percent_of_their_mean_size": null}, "PBEsol against r²SCAN+rVV10": {"on_each_member's_sign": {"agree": 2, "disagree": 0}, "on_each_pair's_order": {"agree": 0, "disagree": 0, "too_close_to_tell": 1}, "mean_difference": -0.4, "mean_absolute_difference_as_percent_of_the_mean_size": 0.3, "mean_absolute_difference_in_changes_between_members_as_percent_of_their_mean_size": null}, "LDA against r²SCAN+rVV10": {"on_each_member's_sign": {"agree": 2, "disagree": 0}, "on_each_pair's_order": {"agree": 0, "disagree": 0, "too_close_to_tell": 1}, "mean_difference": 2.4, "mean_absolute_difference_as_percent_of_the_mean_size": 1.8, "mean_absolute_difference_in_changes_between_members_as_percent_of_their_mean_size": null}}}]}